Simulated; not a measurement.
{"film": "amorphous GeS₂", "guest": "Li", "charge": "0", "method": "Plane-wave PAW DFT in our DFT code, at Γ, in fixed periodic cells with one added atom of the guest. Many starts were proposed by a learned potential, and r²SCAN found every structure here, with a cutoff of 330 eV, coarse grids and a held total spin. Energies are single points at those structures, with a free spin and the program's search for lower electronic states, in r²SCAN, r²SCAN+rVV10 and PBEsol at 570 eV, and in HSE06 and DD-PBE0 at 510 eV. (The cutoffs are smooth, and the program's warnings quote their upper ends, 10% higher.) Another method may prefer another site, spin or path than r²SCAN's. DD-PBE0 is PBE0 with 1/ε∞ of exact exchange, here 0.23. A full shell with a wide gap was tested for a magnetic state only in r²SCAN. There is no spin–orbit coupling, and no thermal or zero-point term. A cell's highest filled and lowest empty Kohn–Sham levels are given where they lie at the guest, shifted for its images, which can put them outside the gap.", "cells": "The film is modelled by 6 periodic cells, with no surface, which were chosen from 10 for a low energy and a wide gap. First a learned NEP potential quenched them from the melt at a median rate of about 0.5 K/ps under 0.3 GPa, and the learned PET-MAD-S 1.6 annealed those. r²SCAN, in an earlier build of our DFT code, then aged each by keeping whichever of over 100 local disturbances lowered it, and r²SCAN+rVV10 relaxed it to zero stress. This record uses 2 of them. ", "check_against_measurements": "This film and charge haven't been checked. In the method's main check, which it missed, singly charged ions' barriers in SiO₂ and As₂Se₃ were about a quarter too low. Six looser comparisons were from 56% too low to 31% too high, and four disputed or doubtful measurements were missed by factors of 2 to 9.", "known_errors": "Cells' barriers scatter by a median 21% of their mean. A missed chain leaves a barrier too high, and a missed site too low. Searched twice as hard from another seed, 11 barriers under 2.8 eV moved by a mean of 7% (37% at worst). Higher ones are usually too high: 11 moved by a mean of 12% (39% at worst), mostly downwards. The RPA, at r²SCAN's structures, differed from 113 full shells' barriers by a mean of 4%, and VASP's r²SCAN from 14 barriers by 1%. In cells four times as large, 9 barriers at charge +1 moved by a mean of 1.4%, and 3 other saddles weren't found again. Real films have rarer and deeper traps, and other defects, than a few small cells do.", "film_alone": {"atoms_in_a_cell": {"Ge": 34, "S": 68}, "density_g_per_cm3": 2.77, "r²SCAN_permittivity_at_Γ_as_a_median_of_three_cells": {"static": 6.29, "optical": 4.33}, "flaws_summed_over_these_cells": {"Ge with 2 bonds": 3, "Ge with 3 bonds": 2}}, "definitions": "A cell's barrier is the highest top on the lowest chain of hops found that takes the guest from its lowest site to a site at least 10 Å away, and counts from the lowest site. The search, in r²SCAN, pulled the guest from the low sites in many directions, ran elastic bands between some of them, converged the saddles that mattered, and relaxed to both sides of each. The other methods were run only at the first site and r²SCAN's one or two highest tops, so they can miss their own highest. It's that atom's own barrier, with no field and no other defect. The charge is the whole cell's, and the barrier has no correction for its images. The film's strain energy is that of its atoms as they stand, with the guest taken away, over the untouched film. Its lasting change compares the last site with the first, each emptied and relaxed. Two of the film's atoms count as bonded up to 0.33 Å over their covalent radii's sum, unless both are Si, Ge, B or P and they share two or more N, O or C neighbours. A bond is listed as broken or made only if their distance also changes by over 0.5 Å, and a metal's contacts with metals, Si or Ge aren't listed.", "methods_spread_percent_of_r²SCAN's": 9, "methods_agree_on_the_cells'_order": true, "by_cell": {"cell 1": {"search": "255 pulls and 7 bands met 110 sites and 29 converged saddles, in 8,708 force calls, of which the last 3,670 gained little or nothing.", "r²SCAN": {"lowest_site": {"film's_bonds_changed": {"broken": {"Ge–S": 2}, "made": {"Ge–S": 1}}, "neighbours_Å": "S 2.50, S 2.53, S 2.54, S 2.55", "guest's_Bader_charge_e": 0.9, "cell's_moment_μB": 1.0, "film's_strain_energy_eV": 1.24, "atoms_within_3.6_Å_of_the_guest_xyz": "S 1.26 2.15 0.21; S 0.55 -2.28 0.96; S -2.14 0.76 1.15; S 1.24 -0.73 -2.10; Ge 2.25 -2.46 -0.74"}, "highest_top": {"distance_from_the_lowest_site_Å": 6.1, "film's_bonds_changed_since_then": "none", "neighbours_Å": "S 2.38, S 2.44, S 2.66, S 2.93", "guest's_Bader_charge_e": 0.9, "cell's_moment_μB": 1.0, "film's_strain_energy_eV": 1.52, "atoms_within_3.6_Å_of_the_guest_xyz": "S 2.29 0.48 0.45; S -2.06 -0.37 -1.25; S -1.43 1.51 1.66; S -0.35 -2.80 0.78; Ge -3.03 0.25 0.70; Ge -1.72 -2.58 -0.95; S 0.67 2.63 -1.98; Ge 2.57 2.31 -0.88"}, "hops": [{"top_eV": 0.56, "neighbours_at_the_top_Å": "S 2.37, S 2.46, S 2.47", "next_site_eV": 0.42, "neighbours_there_Å": "S 2.45, S 2.53, S 2.57, S 2.79", "guest_moves_Å": 4.4, "film's_largest_move_Å": 0.1, "lesser_sites_passed": 2}, {"top_eV": 0.66, "neighbours_at_the_top_Å": "S 2.38, S 2.44, S 2.66, S 2.93", "next_site_eV": 0.44, "neighbours_there_Å": "S 2.42, S 2.52, S 2.67, S 2.67", "guest_moves_Å": 4.6, "film's_largest_move_Å": 0.3, "lesser_sites_passed": 3}, {"top_eV": 0.6, "neighbours_at_the_top_Å": "S 2.41, S 2.42, S 2.44", "next_site_eV": 0.59, "neighbours_there_Å": "S 2.44, S 2.50, S 2.52", "guest_moves_Å": 2.9, "film's_largest_move_Å": 0.3, "lesser_sites_passed": 1}], "film's_bonds_changed_at_the_end": "none", "lasting_change_in_the_film_eV": 0.0}}, "cell 2": {"search": "235 pulls and 16 bands met 95 sites and 25 converged saddles, in 8,534 force calls, of which the last 3,623 gained little or nothing.", "r²SCAN": {"lowest_site": {"film's_bonds_changed": "none", "neighbours_Å": "S 2.53, S 2.54, S 2.63, S 2.72, S 2.81", "guest's_Bader_charge_e": 0.91, "cell's_moment_μB": 1.0, "film's_strain_energy_eV": 0.78, "atoms_within_3.6_Å_of_the_guest_xyz": "S 1.25 0.73 2.07; S -0.58 -2.07 1.35; S -2.11 -0.57 -1.47; S 2.00 0.56 -1.76; S -2.10 1.13 1.49; Ge -0.79 -0.26 2.97; Ge -2.41 -2.20 0.12"}, "highest_top": {"distance_from_the_lowest_site_Å": 8.3, "film's_bonds_changed_since_then": "none", "neighbours_Å": "S 2.35, S 2.51, S 2.71", "guest's_Bader_charge_e": 0.92, "cell's_moment_μB": 1.0, "film's_strain_energy_eV": 0.75, "atoms_within_3.6_Å_of_the_guest_xyz": "S -2.11 0.76 -0.73; S 1.45 -0.79 1.89; S 1.68 2.11 0.28; S -0.42 -0.70 -3.16; S -2.26 -2.57 -0.79; Ge 2.52 1.17 2.15"}, "hops": [{"neighbours_at_the_top_Å": "S 2.31, S 2.43, S 2.45", "next_site_eV": 0.04, "neighbours_there_Å": "S 2.47, S 2.57, S 2.62, S 2.74", "guest_moves_Å": 6.9, "film's_largest_move_Å": 0.8, "lesser_sites_passed": 4}, {"neighbours_at_the_top_Å": "S 2.35, S 2.51, S 2.71", "next_site_eV": 0.1, "neighbours_there_Å": "S 2.43, S 2.54, S 2.55, S 2.75", "guest_moves_Å": 4.3, "film's_largest_move_Å": 0.2}, {"top_eV": 0.42, "neighbours_at_the_top_Å": "S 2.41, S 2.73, S 2.89", "next_site_eV": 0.3, "neighbours_there_Å": "S 2.43, S 2.45, S 2.62, S 2.65", "guest_moves_Å": 2.6, "film's_largest_move_Å": 0.5}], "film's_bonds_changed_at_the_end": "none", "lasting_change_in_the_film_eV": 0.37}}}, "doubts": ["Some of these results are doubtful; see the notes after them."], "notes_on_the_results": {"doubts": ["At the lowest site in cell 1, in r²SCAN, r²SCAN+rVV10 and PBEsol, a hole lies in the film, or in a new bond between its anions.", "At the lowest site in cell 1, in HSE06 and DD-PBE0, much of the spin lies in the film, away from the guest.", "At the highest top in cell 1, in PBEsol, a hole lies in the film, or in a new bond between its anions.", "At the highest top in cell 1, in r²SCAN, r²SCAN+rVV10, HSE06 and DD-PBE0, much of the spin lies in the film, away from the guest.", "At the lowest site in cell 1, the guest binds to or undoes a flaw of the cell's own (Ge with 2 bonds), which may hold some of the charge, and may be rarer in a real film.", "At the lowest site in cell 2, in r²SCAN, r²SCAN+rVV10 and PBEsol, a hole lies in the film, or in a new bond between its anions.", "At the lowest site in cell 2, in HSE06 and DD-PBE0, much of the spin lies in the film, away from the guest.", "At the highest top in cell 2, in r²SCAN, r²SCAN+rVV10, PBEsol, HSE06 and DD-PBE0, much of the spin lies in the film, away from the guest."]}, "run_times": ["further relaxations at one charge, in r²SCAN at the searches' cutoff, in our DFT code, 2 runs (103 atoms): 138 to 146 s each on one H100.", "a stretch of the search for hops, in r²SCAN at the searches' cutoff, in our DFT code, 2 runs (103 atoms): 1,931 to 1,967 s each on one H100.", "single points in r²SCAN, with the search for lower states, in our DFT code, 6 runs (102 to 103 atoms): 128 to 2,310 s each on 8 vCPUs (AMD EPYC 9755).", "single points in r²SCAN, then r²SCAN+rVV10, then PBEsol, with the search for lower states, in our DFT code, 6 runs (103 atoms): 443 to 849 s each on 8 vCPUs (AMD EPYC 9755).", "single points in HSE06, then DD-PBE0, with the search for lower states, in our DFT code, 6 runs (103 atoms): 28 to 56 s each on one H100.", "relaxations of the film with the guest taken out, in r²SCAN at the searches' cutoff, in our DFT code, 2 runs (102 atoms): 604 to 732 s each on 4 vCPUs (AMD EPYC 9755)."]}